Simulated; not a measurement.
{"formula": "LaZr2Si4", "space_group": "Immm", "property": "orbital make-up of the electronic states", "method": {"name": "r²SCAN, with Löwdin's projections of the states", "program": "our DFT code", "known_error": "In our tests on 61 crystals, our DFT code and VASP agreed within 0.05 eV on a centre and 1 point on a share nine times in ten, but another choice of orbitals often changes a share by 10 to 60% of itself, and typically moves a centre by 0.1 eV, or by 0.3 for an early metal's d and 0.7 for a metal's p."}, "notes": ["Our DFT code projects the states on free atoms' orbitals, made orthogonal by Löwdin's method, and our own script averages over energy, so counts and shares are approximate.", "A shell's centre is the mean energy of the middle 80% of its filled states, over all its element's atoms, and its marks are the means around their 10% and 90% points. Its count includes its share of the bonds, so a formally empty shell has one too.", "Energies are from the Fermi level, and states are counted down to −12 eV, or −17 for La 5d, Zr 4d and Si 3p. A shell may have gaps between its marks, so its centre is a mean and needn't be a level. Weight in a distant band can pull a mark far out, and the centre too.", "Densities of states are of both spins, and are converged to about 5%, except beside narrow peaks and in dips. Those at the Fermi level are averaged over about 0.1 eV, so beside a steep edge they take in its tail.", "The rest of the states lies in shells that aren't named, such as most elements' outer s, or in no orbital, as between the atoms. Most metals' empty p shells aren't projected on, so their neighbours' counts and shares take in part of that weight.", "The d shell of La is wide enough to take in part of the neighbours' states, so its weight in the filled states and at the Fermi level can be too high.", "The f shell of La is empty in the free atom, so its count is mixed in from other states, and its weight in the filled states and at the Fermi level depends much on the projection."], "structure": {"cell": {"a": 3.916, "b": 4.055, "c": 16.944}, "sites": [["La", "2a", 0, 0, 0], ["Zr", "4j", 0.5, 0, 0.1857], ["Si", "4i", 0, 0, 0.4281], ["Si", "4j", 0.5, 0, 0.3447]], "relaxed_in": "r²SCAN", "starting_structure": "a calculated one from the Alexandria database"}, "values": {"filled_shells": {"La 5d": {"electrons_per_atom": 2.5, "centre_eV": -3.14, "lower_mark_eV": -9.1, "upper_mark_eV": -0.7}, "La 4f": {"electrons_per_atom": 0.2, "centre_eV": -2.15, "lower_mark_eV": -6.5, "upper_mark_eV": -0.2}, "Zr 4d": {"electrons_per_atom": 3.2, "centre_eV": -2.4, "lower_mark_eV": -6.4, "upper_mark_eV": -0.6}, "Si 3p": {"electrons_per_atom": 2.8, "centre_eV": -3.94, "lower_mark_eV": -8.1, "upper_mark_eV": -1.7}}, "states_at_the_fermi_level_per_eV_per_atom": 0.39, "mean_states_per_eV_per_atom_in_ranges_from_the_fermi_level": {"−1.5 to 0 eV": 0.4, "−0.3 to 0 eV": 0.31, "0 to 0.3 eV": 0.5, "0 to 1.5 eV": 0.67}, "shares_at_the_fermi_level_percent": {"Zr 4d": 48, "Si 3p": 23, "La 5d": 14, "La 4f": 4, "the rest": 11}, "states_at_the_fermi_level_per_eV_per_atom_of_its_element": {"La 5d": 0.38, "La 4f": 0.11, "Zr 4d": 0.66, "Si 3p": 0.15}}, "ground_state": {"method": "r²SCAN", "program": "our DFT code", "energy_above_hull_meV_per_atom": 98, "magnetic_order": "none"}, "notes_on_the_results": {"notes": ["Within 1.5 eV of the Fermi level the density of states, per eV and atom and averaged over about 0.1 eV, is highest (0.97) at +1.45 eV. Within 1.5 eV of the Fermi level it is lowest (0.29) at −0.20 eV."]}, "run_times": {"this_property": ["Our DFT code, r²SCAN single point with density of states (7 atoms, 9×9×9 k-mesh, 17×17×17 k-mesh for the density of states): 22 s on 16 vCPUs (AMD EPYC)."]}}